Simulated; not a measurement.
{"formula": "LaMgPdCu", "space_group": "R3m", "property": "plasma frequency and Fermi velocity", "method": {"name": "r²SCAN", "program": "The DFT code and BoltzTraP2 26.3.1", "known_error": "In our tests on 28 metals, its plasma frequencies missed the measured ones by 13% in the median and were mostly too high, most of all in the magnets Fe and FeSn, at 1.7 and 2.6 times the measured."}, "notes": ["BoltzTraP2 interpolated the bands from 2000 irreducible k-points. The sums over the Fermi surface are at 300 K, without spin–orbit coupling. The plasma frequency is Drude's, unscreened. All electrons are taken to have one mean free path λ, which isn't calculated. Correlations that make electrons heavier are left out."], "values": {"plasma_frequency_eV": 4.6, "rms_fermi_velocity_1e5_m_per_s": 5.52, "resistivity_times_mean_free_path_1e-16_ohm_m2": 14.2, "lowest_plasma_frequency_eV": 3.15, "highest_plasma_frequency_eV": 5.17, "resistivity_times_mean_free_path_along_best_axis_1e-16_ohm_m2": 11.5, "resistivity_times_mean_free_path_along_worst_axis_1e-16_ohm_m2": 27.0}, "structure": {"cell": {"a": 4.551, "c": 14.389}, "sites": [["La", "3a", 0, 0, 0], ["Mg", "3a", 0, 0, 0.4978], ["Pd", "3a", 0, 0, 0.7933], ["Cu", "3a", 0, 0, 0.2054]], "relaxed_in": "r²SCAN", "starting_structure": "a calculated one from the Alexandria database"}, "ground_state": {"method": "r²SCAN", "program": "dft", "energy_above_hull_meV_per_atom": 51, "magnetic_order": "none"}, "notes_on_the_results": {"notes": ["The plasma frequency is 5.17 eV in the ab plane and 3.15 along c, with a root mean square of 4.60. On their own k-mesh, these sums have 0.57 states per eV and atom at the Fermi level.", "The resistivity times λ is 11.5 × 10⁻¹⁶ Ω m² in the ab plane and 27.0 along c, with a harmonic mean of 14.2."]}, "run_times": {"this_property": ["r²SCAN single point with band energies, 5 runs (4 atoms, 675 k-points): from 11 s (bands at 94 k-points) to 26 s (bands at 320 k-points) on 4 vCPUs (AMD EPYC), summing to 93 s.", "r²SCAN single point with band energies, 2 runs (4 atoms, 675 k-points): 13 s (bands at 627 k-points) and 23 s (bands at 2,000 k-points) on 16 vCPUs (AMD EPYC).", "BoltzTraP2, band interpolation and Boltzmann transport, 4 runs (4 atoms, 2 bands): from 5 s (94 irreducible k-points) to 26 s (2,000 irreducible k-points) on 4 vCPUs (AMD EPYC), summing to 43 s.", "Together these used 19 vCPU-minutes."]}}